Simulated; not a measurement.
{"formula": "Li2MoO4", "space_group": "R-3", "property": "relaxed structure and ground state", "method": {"name": "r²SCAN0", "program": "dft", "in_general": "The crystal is relaxed with density functional theory in a plane-wave PAW code, using r²SCAN0, a hybrid of r²SCAN with a quarter of exact exchange, with spin. DFT starts from a learned potential's guess (PET-MAD or PET-OMat) where that lies near the starting structure, and from the starting structure too where the guess goes far. A few collinear magnetic orders are tried wherever a moment survives, and the relaxation keeps the starting symmetry unless such an order lowers it. All this is at 0 K, for perfectly ordered crystals, without zero-point energy, spin–orbit coupling, a Hubbard U or long-range dispersion forces. Here r²SCAN relaxes each crystal first and searches its magnetic orders. r²SCAN0 then relaxes it again on a coarser k-mesh, and its energy is corrected to the usual mesh by the change that r²SCAN shows between the two. In HSE06, where we tested it, that leaves an error of about 2 meV per atom in an insulator, and up to 20 in a metal. Where both functionals give a crystal no moments and a gap of over 0.15 eV, and r²SCAN shows that the coarser mesh displaces its structure, that is corrected in the same way."}, "values": {"volume_Å3_per_atom": 13.2, "density_g_per_cm3": 3.12, "formation_energy_eV_per_atom": -2.284, "band_gap_eV": 7.22, "least_direct_gap_eV": 7.27, "magnetic_order": "none"}, "structure": {"cell": {"a": 14.23, "c": 9.482}, "sites": [["Li", "18f", 0.0187, 0.2113, 0.4136], ["Li", "18f", 0.0227, 0.2136, 0.0851], ["Mo", "18f", 0.0191, 0.2149, 0.7493], ["O", "18f", 0.0015, 0.3278, 0.748], ["O", "18f", 0.0869, 0.2134, 0.596], ["O", "18f", 0.0889, 0.2151, 0.902], ["O", "18f", 0.099, 0.2088, 0.2497]], "relaxed_in": "r²SCAN0", "starting_structure": "a measured one from the Crystallography Open Database", "before_relaxation": {"space_group": "R-3", "cell": {"a": 14.318, "c": 9.576}, "sites": [["Li", "18f", 0.0194, 0.2117, 0.4139], ["Li", "18f", 0.0242, 0.2136, 0.0851], ["Mo", "18f", 0.0193, 0.2151, 0.7494], ["O", "18f", 0.0019, 0.3283, 0.7487], ["O", "18f", 0.0875, 0.2138, 0.5965], ["O", "18f", 0.0889, 0.2145, 0.9019], ["O", "18f", 0.0996, 0.2098, 0.2502]]}}, "measured": ["Measured at 150 K: a = 14.318 Å and c = 9.576 Å (Yip et al., Dalton Transactions, 2009; COD 7024042). The relaxed volume is 2.2% smaller. In the measured cell, the relaxed fractional coordinates put every atom within 0.03 Å of its measured place."], "notes_on_the_results": {"notes": ["Relaxed Li₂MoO₄: space group R-3, 42 atoms in the primitive cell, 13.20 Å³ per atom, 3.12 g/cm³", "Neighbours: Li1 and Li2 have 4 O at 1.92 to 1.98 Å [LiO₄ tetrahedron, angles 100 to 116°]. Mo has 4 O (3 at 1.75 and 1 at 1.76 Å) [MoO₄ tetrahedron]. O1, O2, O3 and O4 have 1 Mo at 1.75 to 1.76 Å and 2 Li at 1.92 to 1.98 Å. The shortest Li–Li distance is 3.12 Å and Li–Mo 3.18 Å.", "Formation energy: −2.284 eV per atom, from bcc Li (space group Im-3m), bcc Mo (space group Im-3m) and O₂ molecules.", "Magnetism: no moments.", "r²SCAN had relaxed the crystal to 13.42 Å³ per atom.", "Band gap (r²SCAN0): 7.22 eV, indirect, from Γ to a point near the zone-boundary point k = (1, 0, 0). The least direct gap is 7.27 eV, at a point near k = (0.91, −0.89, 0.02). On this structure r²SCAN's gap is 5.03 eV, and its least direct gap is 5.07 eV. Here k is in the reciprocal axes of the conventional cell."]}, "run_times": {"this_calculation": ["The learned potential PET-MAD, first guess at the structure, which DFT may not use (42 atoms): 11 s on 4 vCPUs (AMD EPYC).", "r²SCAN single point, 3 runs (42 atoms): from 11 s (3×3×3 k-mesh, spin-polarised) to 16 s (80 k-points) on 16 vCPUs, summing to 41 s.", "r²SCAN single point (42 atoms, 2×2×2 k-mesh): 9 s on 4 vCPUs (Intel Xeon).", "r²SCAN relaxation (42 atoms, 3×3×3 k-mesh, 4 steps): 9 s on 16 vCPUs (Intel Xeon).", "r²SCAN0 relaxation (42 atoms, 2×2×2 k-mesh, 5 steps): 99 s on 16 vCPUs (AMD EPYC).", "r²SCAN single point with band energies, 3 runs (42 atoms, 3×3×3 k-mesh): from 14 s (bands at 23 k-points) to 18 s (bands at 48 k-points) on 16 vCPUs (Intel Xeon), summing to 49 s.", "r²SCAN0 single point with band energies (42 atoms, 3×3×3 k-mesh, bands at 2 k-points): 58 s on 16 vCPUs (AMD EPYC).", "Together these used 70 vCPU-minutes."]}}